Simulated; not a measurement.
{"material": "amorphous SiO₂/largely crystalline HfO₂ with an oxide layer of 50% B and 50% V", "family": "dipole layers between amorphous silica and largely crystalline hafnia", "design": {"dopant": "B", "codopant": "V", "share": 50}, "added_cations_1e14_per_cm2": {"B": 3.63, "V": 3.63}, "method": "Learned potentials made this structure. NEP89 quenched the two films, and PET-MAD relaxed them, and then, with every mass set to 25 u, melted the middle of the stack at 5000 K, held it at 3200 K for 4.5 ps, cooled it to 1400 K in 9 ps and then to 100 K, and relaxed it. r²SCAN at 500 eV (PAW, Γ point, dipole correction) then relaxed it for up to 12 steps, towards 0.12 eV/Å. Atoms tagged 0 stayed where the potentials put them, and those tagged 2 moved as one body. The undoped stacks' and crystalline oxides' values were calculated beforehand in the DFT code, with the same PAW files. A threshold shift is the vacuum step of a blank, which is the same stack with a layer of HfO₂, less this stack's.", "check_against_measurements": "This method missed its check: for six elements, differences between mean shifts were 0.32 V off, where 0.25 was allowed and predicting no change gives 0.44. That supports a large change's direction, and not its size. The other quantities are unchecked. No measured shift was compared for B. No measured shift was compared for V.", "limits": "There is no silicon channel, gate metal or fixed charge, and the layer was put at the interface by hand. The potentials have no explicit long-range electrostatics. PET-MAD's energies favour large dipoles more than r²SCAN's do, so it probably exaggerates differences between layers. The slab's free faces can set its gap. The melt's height is fixed by an assumed volume for each oxide, which the added thickness mostly repeats.", "note": "This is one small glass. Its step scatters from glass to glass by 0.6 to 1.2 V, depending on the layer, so only the mean of many is a prediction. A state's shares are as the DFT code divides it among the atoms, and another division would give other shares.", "zero_of_the_shifts": "The blank only adds HfO₂ to HfO₂, which should shift nothing, yet its vacuum step lies 0.26 ± 0.05 V from that of the stack with no layer, for an unknown cause. So the zero of these shifts is unsure by about that much, and those from the blank were mostly more negative than the measured ones. This layer's mean shift is negative from the blank and positive from the stack with no layer, so the calculation doesn't show which way it moves a threshold.", "threshold_shift_of_all_cells_V": {"mean": -0.164, "standard_error": 0.074, "cells": 119, "mean_from_the_stack_with_no_layer": 0.111}, "r2SCAN": {"vacuum_step_hafnia_less_silica_eV": -2.367, "slab_gap_eV": 2.388, "highest_filled_state_shares": {"O": 0.93, "Si": 0.01, "Hf": 0.04, "B": 0.02, "V": 0.0}, "lowest_empty_state_shares": {"O": 0.25, "Si": 0.0, "Hf": 0.04, "B": 0.0, "V": 0.71}, "threshold_shift_V": 0.722, "largest_force_left_eV_per_angstrom": 0.626, "dopants": {"B": {"effective_coordination_number": 2.98, "oxygen_bond_angstrom": 1.368, "share_of_its_oxygens_on_Si": 0.5, "share_of_its_oxygens_on_Hf": 0.42}, "V": {"effective_coordination_number": 3.85, "oxygen_bond_angstrom": 1.728, "share_of_its_oxygens_on_Si": 0.06, "share_of_its_oxygens_on_Hf": 0.75}}, "Si_O_Si_bridges": 44, "oxygens_on_one_Si": 8, "O_O_bonds": 0}, "structure_from_the_learned_potentials": {"cell_angstrom": [10.5, 10.5, 29.0], "elements": "O Si Si O O Si Si O O Si O O Si O O O O O Si O O O O O O O O O Si O O Si O O O Si Si O O O Si O O O Si O O Si O O Si Si Si O Si O O O O Si O O Si Si Si O Si Si O O O O O O Hf O Hf Hf O O O O Hf Hf O Hf O O O O O O Hf Hf O O Hf Hf O O Hf O O Hf Hf O O O O Hf Hf O O Hf O O Hf O O O O O Hf O O Hf O Hf O Hf O O O O Hf O O O Hf O O O O Hf O O B O V O V O B O O O O V V O O B B O O O O O", "tags": "011101000001011010001111010101010000000011110111101000111001010111011001112211222121221112221211221122122221111211211122121212111222221211221121111111111111111111111111", "positions_angstrom": [[0.079, 10.281, 7.554], [8.742, 4.067, 12.476], [6.932, 5.734, 10.82], [1.003, 3.605, 9.656], [1.404, 2.57, 7.35], [7.038, 3.29, 9.024], [5.028, 10.358, 6.918], [2.867, 2.865, 5.24], [10.083, 4.404, 7.574], [9.795, 4.608, 5.962], [2.537, 8.238, 8.322], [7.402, 4.852, 12.081], [1.362, 2.436, 5.728], [9.418, 8.854, 11.534], [4.699, 0.341, 10.9], [9.0, 10.304, 5.395], [7.884, 7.003, 10.467], [5.268, 10.115, 8.497], [1.043, 3.939, 8.15], [8.203, 4.44, 5.611], [8.716, 9.09, 8.978], [5.515, 6.254, 11.388], [0.523, 2.16, 11.467], [0.746, 8.949, 10.008], [4.459, 1.349, 6.615], [1.184, 9.037, 12.33], [0.972, 0.906, 5.338], [4.616, 8.255, 10.04], [0.024, 10.211, 5.916], [9.834, 4.703, 11.414], [4.045, 9.175, 6.385], [4.728, 1.958, 10.862], [6.815, 3.069, 7.394], [0.403, 8.743, 5.395], [2.076, 5.134, 7.755], [9.358, 0.05, 8.606], [3.682, 5.298, 7.977], [0.218, 3.483, 5.202], [10.279, 6.094, 5.512], [7.656, 1.917, 5.275], [4.207, 6.838, 10.678], [3.59, 9.264, 13.47], [2.106, 8.666, 18.024], [3.178, 2.421, 10.606], [0.621, 7.326, 6.135], [3.812, 5.688, 9.57], [5.834, 2.453, 9.778], [5.388, 9.658, 10.038], [6.433, 9.77, 15.334], [2.228, 7.192, 5.925], [2.469, 8.23, 12.922], [4.264, 2.882, 6.086], [7.805, 0.562, 6.14], [8.265, 0.832, 7.685], [9.493, 2.174, 10.738], [6.799, 4.852, 9.451], [8.537, 2.908, 9.568], [6.435, 10.212, 6.136], [4.238, 3.925, 7.343], [0.718, 5.564, 11.473], [4.31, 6.599, 7.223], [0.955, 6.435, 10.095], [3.308, 7.849, 6.933], [1.76, 3.076, 10.981], [1.123, 7.718, 9.031], [9.661, 0.747, 10.002], [7.058, 3.302, 5.823], [8.222, 8.584, 10.436], [3.079, 7.217, 11.786], [5.545, 3.432, 5.206], [0.199, 7.421, 7.72], [8.602, 2.486, 12.06], [9.635, 7.254, 20.17], [8.131, 0.912, 16.604], [4.152, 3.734, 22.273], [0.27, 3.737, 23.747], [3.174, 0.042, 17.764], [5.749, 8.358, 16.683], [5.567, 5.489, 21.79], [3.037, 5.484, 21.985], [2.712, 0.233, 23.795], [7.153, 6.987, 16.741], [6.815, 1.983, 23.373], [0.597, 5.631, 19.638], [8.289, 5.484, 21.985], [6.816, 8.982, 23.373], [3.969, 3.516, 14.684], [7.57, 5.158, 18.963], [2.285, 5.772, 18.265], [7.961, 7.232, 23.797], [5.52, 3.737, 23.745], [5.564, 1.987, 21.787], [10.223, 4.017, 15.579], [1.566, 8.982, 23.374], [9.954, 5.866, 18.044], [4.295, 6.924, 17.32], [1.566, 5.483, 23.375], [4.153, 7.234, 22.274], [9.768, 0.194, 20.205], [4.592, 9.061, 18.295], [1.566, 1.983, 23.373], [0.27, 0.237, 23.746], [1.681, 0.26, 19.309], [9.403, 3.734, 22.273], [9.402, 7.236, 22.273], [0.27, 7.238, 23.749], [0.315, 1.988, 21.789], [9.789, 1.918, 18.328], [9.638, 3.818, 20.066], [5.924, 9.165, 19.768], [5.622, 5.497, 19.547], [3.038, 8.983, 21.985], [3.959, 0.841, 14.442], [8.379, 7.189, 18.335], [7.962, 0.233, 23.796], [1.96, 0.898, 16.47], [8.539, 0.242, 18.519], [4.607, 3.734, 20.208], [2.711, 7.231, 23.797], [3.038, 1.986, 21.984], [6.992, 0.365, 19.862], [8.288, 8.984, 21.985], [3.089, 3.85, 18.075], [2.712, 3.733, 23.798], [1.683, 3.289, 16.702], [9.402, 0.235, 22.272], [3.582, 1.957, 18.495], [5.384, 1.88, 19.582], [4.433, 0.198, 20.185], [4.151, 0.235, 22.272], [5.52, 0.238, 23.746], [0.317, 5.488, 21.79], [8.288, 1.985, 21.983], [5.519, 7.237, 23.748], [0.583, 8.96, 19.647], [0.316, 8.987, 21.789], [8.725, 3.817, 16.93], [9.632, 8.998, 18.222], [6.817, 5.483, 23.374], [5.567, 8.987, 21.79], [4.255, 7.061, 20.007], [6.781, 7.31, 19.687], [7.962, 3.733, 23.797], [0.635, 1.94, 19.734], [2.085, 7.383, 14.26], [1.92, 4.476, 11.79], [3.786, 9.968, 14.627], [4.93, 4.546, 17.937], [3.149, 7.323, 18.512], [5.495, 0.936, 17.383], [6.573, 0.826, 16.039], [0.538, 6.43, 12.818], [0.273, 8.948, 11.311], [7.134, 9.173, 18.003], [1.69, 7.312, 20.035], [1.659, 3.705, 19.576], [3.879, 9.463, 15.887], [8.496, 3.71, 18.6], [4.792, 2.318, 14.053], [0.802, 5.57, 15.056], [7.231, 2.637, 18.904], [1.132, 6.422, 14.084], [1.356, 2.045, 16.094], [6.344, 2.153, 14.906], [9.093, 4.196, 14.017], [0.352, 2.173, 15.196], [6.86, 9.44, 10.699], [5.084, 2.551, 12.331]]}, "structure_after_r2SCAN": {"cell_angstrom": [10.5, 10.5, 29.0], "elements": "O Si Si O O Si Si O O Si O O Si O O O O O Si O O O O O O O O O Si O O Si O O O Si Si O O O Si O O O Si O O Si O O Si Si Si O Si O O O O Si O O Si Si Si O Si Si O O O O O O Hf O Hf Hf O O O O Hf Hf O Hf O O O O O O Hf Hf O O Hf Hf O O Hf O O Hf Hf O O O O Hf Hf O O Hf O O Hf O O O O O Hf O O Hf O Hf O Hf O O O O Hf O O O Hf O O O O Hf O O B O V O V O B O O O O V V O O B B O O O O O", "tags": "011101000001011010001111010101010000000011110111101000111001010111011001112211222121221112221211221122122221111211211122121212111222221211221121111111111111111111111111", "positions_angstrom": [[0.079, 10.281, 7.554], [8.813, 4.117, 12.513], [6.948, 5.73, 10.857], [1.024, 3.608, 9.655], [1.404, 2.57, 7.35], [7.056, 3.289, 9.02], [5.028, 10.358, 6.918], [2.867, 2.865, 5.24], [10.083, 4.404, 7.574], [9.795, 4.608, 5.962], [2.537, 8.238, 8.322], [7.456, 4.897, 12.141], [1.362, 2.436, 5.728], [9.4, 8.861, 11.517], [4.718, 0.361, 10.898], [9.0, 10.304, 5.395], [7.858, 7.017, 10.476], [5.268, 10.115, 8.497], [1.043, 3.939, 8.15], [8.203, 4.44, 5.611], [8.706, 9.09, 8.965], [5.513, 6.224, 11.414], [0.543, 2.155, 11.452], [0.717, 8.951, 9.976], [4.459, 1.349, 6.615], [1.164, 9.077, 12.278], [0.972, 0.906, 5.338], [4.664, 8.245, 10.043], [0.024, 10.211, 5.916], [9.866, 4.738, 11.411], [4.045, 9.175, 6.385], [4.759, 1.974, 10.833], [6.815, 3.069, 7.394], [0.403, 8.743, 5.395], [2.076, 5.134, 7.755], [9.358, 0.05, 8.606], [3.682, 5.298, 7.977], [0.218, 3.483, 5.202], [10.279, 6.094, 5.512], [7.656, 1.917, 5.275], [4.237, 6.824, 10.656], [3.626, 9.34, 13.159], [2.231, 8.174, 17.626], [3.208, 2.437, 10.622], [0.621, 7.326, 6.135], [3.842, 5.671, 9.562], [5.841, 2.427, 9.718], [5.396, 9.67, 10.036], [6.645, 9.309, 14.89], [2.228, 7.192, 5.925], [2.471, 8.269, 12.79], [4.264, 2.882, 6.086], [7.805, 0.562, 6.14], [8.265, 0.832, 7.685], [9.503, 2.178, 10.755], [6.817, 4.835, 9.497], [8.548, 2.911, 9.585], [6.435, 10.212, 6.136], [4.238, 3.925, 7.343], [0.757, 5.578, 11.456], [4.31, 6.599, 7.223], [0.971, 6.438, 10.075], [3.308, 7.849, 6.933], [1.779, 3.075, 10.975], [1.125, 7.719, 9.02], [9.642, 0.744, 10.015], [7.058, 3.302, 5.823], [8.206, 8.592, 10.421], [3.058, 7.199, 11.704], [5.545, 3.432, 5.206], [0.199, 7.421, 7.72], [8.652, 2.535, 12.093], [9.807, 6.65, 19.683], [8.812, 0.076, 15.952], [4.285, 3.194, 21.845], [0.403, 3.196, 23.319], [3.149, -0.424, 17.281], [5.912, 7.946, 16.177], [5.7, 4.948, 21.362], [3.17, 4.943, 21.557], [2.845, -0.308, 23.368], [7.209, 6.479, 16.34], [6.948, 1.443, 22.945], [0.773, 5.094, 19.224], [8.422, 4.944, 21.557], [6.949, 8.442, 22.945], [4.654, 3.398, 14.89], [7.82, 4.77, 18.561], [2.453, 5.254, 17.858], [8.094, 6.692, 23.369], [5.654, 3.196, 23.317], [5.698, 1.446, 21.36], [10.444, 4.008, 15.548], [1.7, 8.441, 22.947], [10.146, 5.142, 17.48], [4.184, 6.688, 16.556], [1.699, 4.942, 22.948], [4.286, 6.694, 21.846], [9.879, -0.353, 19.753], [4.792, 8.689, 17.77], [1.699, 1.443, 22.945], [0.403, -0.304, 23.318], [1.787, -0.165, 18.894], [9.536, 3.194, 21.845], [9.535, 6.695, 21.845], [0.403, 6.698, 23.321], [0.448, 1.447, 21.362], [9.762, 1.495, 18.002], [9.865, 3.338, 19.679], [6.032, 8.62, 19.32], [5.918, 5.015, 19.228], [3.172, 8.442, 21.557], [4.191, 0.846, 14.222], [8.49, 6.684, 17.895], [8.095, -0.308, 23.368], [1.907, 0.583, 16.134], [8.667, -0.318, 18.028], [4.712, 3.155, 19.696], [2.844, 6.69, 23.37], [3.171, 1.445, 21.556], [7.144, -0.192, 19.46], [8.421, 8.444, 21.557], [3.416, 3.343, 17.867], [2.845, 3.193, 23.371], [1.827, 2.938, 16.603], [9.535, -0.306, 21.844], [4.06, 1.387, 17.779], [5.622, 1.278, 19.174], [4.558, -0.336, 19.782], [4.284, -0.306, 21.844], [5.653, -0.302, 23.318], [0.45, 4.948, 21.363], [8.421, 1.445, 21.555], [5.652, 6.697, 23.321], [0.735, 8.443, 19.228], [0.45, 8.447, 21.361], [8.708, 3.227, 16.546], [9.806, 8.441, 17.799], [6.95, 4.942, 22.947], [5.7, 8.447, 21.362], [4.477, 6.609, 19.459], [7.007, 6.832, 19.367], [8.095, 3.192, 23.37], [0.703, 1.491, 19.325], [2.16, 7.474, 14.183], [1.942, 4.478, 11.781], [3.945, 9.989, 14.301], [5.032, 4.481, 17.607], [3.306, 6.786, 17.96], [6.497, 0.586, 17.046], [7.202, 0.336, 15.528], [0.614, 6.467, 12.793], [0.246, 8.968, 11.274], [7.322, 8.582, 17.611], [1.827, 6.787, 19.632], [1.911, 3.161, 19.294], [4.053, 9.397, 15.522], [8.648, 3.212, 18.196], [5.213, 2.224, 13.966], [1.114, 5.467, 14.932], [7.321, 2.358, 18.779], [1.29, 6.427, 14.015], [1.422, 1.823, 15.835], [6.843, 1.696, 14.461], [9.238, 4.304, 14.033], [0.494, 2.173, 14.935], [6.87, 9.476, 10.696], [5.206, 2.638, 12.257]]}, "run_times": ["melt and quench of 2 cells with the learned potential PET-MAD, 64 runs (168 atoms): 3,073 to 8,856 s each on 4 vCPUs (AMD EPYC, Intel Xeon).", "r²SCAN relaxation, 128 runs (168 atoms): 133 to 904 s each on 16 vCPUs (AMD EPYC, Intel Xeon).", "HSE06 single point, 4 runs (168 atoms): 426 to 1,150 s each on 16 vCPUs (AMD EPYC, Intel Xeon)."]}